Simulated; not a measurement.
{"material": "Pt(001) on Sc₂O₃(110) (bixbyite structure)", "family": "metal films on oxides and halides", "design": {"metal": "Pt(001)", "substrate": "Sc2O3(110)"}, "interface": "Pt(001) on Sc₂O₃(110) (bixbyite structure)", "metal_structure": "fcc", "model": "A clean film on a clean face, at 0 K. It is strained to a common cell with at least six of its atoms to a layer, and never to a smaller one or a multiple of that, even where the two lattices match, so it usually meets the face at many different sites. The work of adhesion is the work to part them, or twice the metal's surface energy if that is less. The contact angle follows from it by the Young–Dupré equation.", "method": "r²SCAN+rVV10 with PAW at 450 eV, in the DFT code. The learned potential PET-MAD searched for the face's reconstruction and the film's placing, and DFT relaxed the lowest that it found, with the ceramic's lower half held and the film's outer layers rigid. There is no dipole correction. Each material's crystal and surface energy, and an insulator's band edges, were calculated once beforehand, and aren't among this design's timed runs.", "check_against_measurements": {"summary": "The work of adhesion was compared with published wetting, mostly read at second hand (Harding 1970, Ogino 1973, Li 1992, Gladkikh 2015, and others). Nearly all is of liquid drops, whose works were divided by 0.78, the median ratio of the liquids' measured tensions to the calculated surface energies. On 46 pairs, changes were 0.73 J/m² off, against 0.84 for predicting none, but changes of substrate alone were no better than predicting none, and Fe, Co and Ni on silica came out about 1 J/m² too low. So the least change is supported only for a change of metal. A single contact angle, fitted to all pairs, does better, at 0.60. Pairs that reacted in the laboratory were left out, though some are allowed here, such as Ti on MgO. The angle was not scored, and the height and the barrier are unchecked. Three pairs that were found later, on Y₂O₃ and BaTiO₃, were missed by 0.4 to 0.6 J/m², and leave those figures nearly as they are. Only 16 of the listed crystals were compared, so the rest are unchecked, as are films of Sb, Bi and compounds.", "properties": {"work of adhesion": {"bar": "missed, with an error in a change of 0.73 J/m² where at most 0.45 was allowed, and 73% of signs right where 80% were needed", "least_change_taken_as_resolved": "0.8 J/m²"}}, "failed": {"a work of adhesion's change between two substrates": "an error in a change of 0.68 J/m², against a bar of 0.45 and 0.60 for predicting no change"}}, "work_of_adhesion_J_per_m2": 1.5, "work_to_part_J_per_m2": 1.5, "work_to_part_before_sides_relax_J_per_m2": 1.94, "work_to_part_by_PET_MAD_J_per_m2": 0.97, "given_back_as_sides_relax_J_per_m2": {"film": 0.14, "ceramic": 0.3}, "contact_angle_degrees": 113, "metal_surface_energy_J_per_m2": 2.5, "ceramic_surface_energy_mean_of_both_faces_J_per_m2": 1.65, "first_layer_above_highest_ceramic_atom_angstrom": 2.08, "first_layer_to_nearest_ceramic_atom": {"Pt–Sc": {"least_angstrom": 2.68, "mean_angstrom": 3.07, "film_atoms": 9, "film_atoms_near_the_least": 5, "near_means_within_angstrom": 0.35}, "Pt–O": {"least_angstrom": 2.05, "mean_angstrom": 2.84, "film_atoms": 9, "film_atoms_near_the_least": 3, "near_means_within_angstrom": 0.35}}, "in_the_top_angstrom_of_a_cell_of_the_bare_face": "6 O and 4 Sc", "area_angstrom2": 68.1, "film_principal_strains": [0.0205, -0.0379], "angle_as_laid_between_film_shortest_in_plane_bond_and_face_shortest_repeat_degrees": 0.0, "k_mesh": [3, 3, 1], "electron_barrier_with_HSE06_edges_eV": 3.21, "ceramic_HSE06_gap_on_its_mesh_eV": 5.7, "barrier_range_over_the_middle_atoms_eV": 0.34, "barrier_definition": "The bulk's HSE06 conduction edge, lined up on the electrostatic potential at the slab's middle atoms, less the slab's r²SCAN+rVV10 Fermi level. The range is the span of those atoms' line-ups. That span is between single sites of a thin, relaxed slab, and isn't the mean's error. In 173 test designs the innermost atoms alone moved the mean by at most about 0.25 eV.", "bulk_HSE06_and_r2SCAN_edges_seconds_on_16_CPUs": 738, "structure_relaxed_by_PET_MAD": {"cell_angstrom": [[-2.833, 8.012, 0.0], [-8.498, 0.0, 0.0], [0.0, 0.0, 31.714]], "elements": ["Sc", "O", "O", "O", "Sc", "Sc", "O", "O", "O", "Sc", "O", "Sc", "O", "O", "Sc", "Sc", "O", "O", "Sc", "O", "Sc", "O", "O", "O", "Sc", "Sc", "O", "O", "O", "Sc", "O", "Sc", "O", "O", "Sc", "Sc", "O", "O", "Sc", "O", "Sc", "O", "O", "O", "Sc", "Sc", "O", "O", "O", "Sc", "O", "Sc", "O", "O", "Sc", "Sc", "O", "O", "Sc", "O", "Sc", "O", "O", "O", "Sc", "Sc", "O", "O", "O", "Sc", "O", "Sc", "O", "O", "Sc", "Sc", "O", "O", "Sc", "O", "Pt", "Pt", "Pt", "Pt", "Pt", "Pt", "Pt", "Pt", "Pt", "Pt", "Pt", "Pt", "Pt", "Pt", "Pt", "Pt", "Pt", "Pt", "Pt", "Pt", "Pt", "Pt", "Pt", "Pt", "Pt", "Pt", "Pt", "Pt", "Pt", "Pt", "Pt", "Pt", "Pt", "Pt", "Pt", "Pt"], "positions_angstrom": [[-7.443, 5.086, 5.617], [-3.142, 1.201, 5.5], [-3.72, 6.732, 5.508], [-8.065, 7.026, 5.58], [-4.467, 2.662, 5.794], [-10.151, 6.725, 5.796], [-7.642, 0.672, 5.874], [-9.337, 4.728, 5.83], [-6.386, 3.327, 5.669], [-1.221, 0.722, 5.96], [-3.653, 3.979, 7.0], [-6.903, 7.855, 7.01], [-6.36, 5.746, 7.156], [-9.188, 2.316, 7.304], [-4.261, 5.977, 7.326], [-7.137, 2.012, 7.245], [-5.024, 1.665, 7.42], [-2.196, 6.198, 7.683], [-1.625, 4.112, 7.621], [-4.843, 7.965, 7.674], [-4.477, 3.147, 8.888], [-7.681, 0.73, 8.933], [-7.677, 7.304, 8.915], [-6.605, 3.238, 8.996], [-6.884, 5.288, 9.134], [-1.202, 1.279, 9.107], [-8.908, 4.862, 9.195], [-4.722, 5.174, 9.267], [-2.437, 3.002, 9.269], [-9.705, 6.878, 9.362], [-2.162, 0.096, 10.507], [-6.889, 1.864, 10.559], [-4.737, 2.042, 10.587], [-2.42, 5.863, 10.77], [-7.082, 8.01, 10.808], [-1.422, 4.009, 10.836], [-8.91, 2.149, 10.91], [-6.601, 5.97, 11.083], [-4.452, 6.153, 11.085], [-9.168, 7.912, 11.157], [-1.624, 1.147, 12.325], [-8.912, 4.987, 12.419], [-6.607, 2.809, 12.414], [-2.426, 3.138, 12.486], [-10.117, 6.718, 12.573], [-4.459, 2.718, 12.582], [-4.742, 4.775, 12.667], [-3.652, 0.719, 12.73], [-3.653, 7.287, 12.735], [-6.886, 4.866, 12.84], [-9.283, 7.997, 13.997], [-9.725, 3.855, 14.078], [-0.693, 1.779, 14.07], [-6.342, 6.329, 14.262], [-7.087, 1.993, 14.293], [-4.261, 6.011, 14.314], [-2.179, 5.667, 14.356], [-4.991, 2.248, 14.56], [-4.443, 0.143, 14.555], [-7.677, 4.013, 14.65], [-10.131, 7.116, 15.794], [-4.859, 4.766, 15.978], [-2.024, 3.27, 15.936], [-3.764, 7.241, 15.919], [-1.241, 1.257, 16.063], [-6.884, 5.265, 16.118], [-3.274, 0.867, 16.175], [-7.606, 1.169, 16.158], [-8.058, 6.996, 16.268], [-4.089, 2.858, 16.366], [-7.792, 4.047, 17.435], [-3.947, 5.847, 17.544], [-10.411, 5.931, 17.378], [-5.327, 1.824, 17.569], [-1.359, 4.036, 17.758], [-7.171, 8.06, 17.748], [-5.853, 6.495, 17.973], [-0.908, 1.936, 18.032], [-7.274, 2.172, 17.884], [-3.516, 3.903, 18.174], [-8.762, 8.376, 20.261], [-9.689, 11.052, 20.399], [-12.156, 9.913, 20.083], [-14.768, 9.307, 20.288], [-10.655, 13.747, 20.326], [-13.113, 12.78, 20.42], [-15.659, 11.945, 20.08], [-11.219, 7.36, 20.233], [-16.684, 14.748, 19.981], [-6.988, 7.485, 22.256], [-7.935, 10.191, 22.255], [-10.51, 9.266, 22.253], [-12.99, 8.316, 22.164], [-8.838, 12.856, 22.189], [-11.39, 11.927, 22.291], [-13.894, 11.002, 22.259], [-12.356, 14.639, 22.275], [-14.894, 13.728, 22.246], [-8.721, 8.39, 24.251], [-9.665, 11.06, 24.251], [-12.183, 10.17, 24.251], [-14.701, 9.28, 24.251], [-10.609, 13.731, 24.251], [-13.127, 12.841, 24.251], [-15.645, 11.95, 24.251], [-11.239, 7.499, 24.251], [-16.59, 14.621, 24.251], [-6.989, 7.499, 26.214], [-7.934, 10.17, 26.214], [-10.452, 9.28, 26.214], [-12.97, 8.389, 26.214], [-8.878, 12.841, 26.214], [-11.396, 11.95, 26.214], [-13.914, 11.06, 26.214], [-12.34, 14.621, 26.214], [-14.858, 13.731, 26.214]]}, "structure_relaxed_by_DFT": {"cell_angstrom": [[-2.833, 8.012, 0.0], [-8.498, 0.0, 0.0], [0.0, 0.0, 31.714]], "elements": ["Sc", "O", "O", "O", "Sc", "Sc", "O", "O", "O", "Sc", "O", "Sc", "O", "O", "Sc", "Sc", "O", "O", "Sc", "O", "Sc", "O", "O", "O", "Sc", "Sc", "O", "O", "O", "Sc", "O", "Sc", "O", "O", "Sc", "Sc", "O", "O", "Sc", "O", "Sc", "O", "O", "O", "Sc", "Sc", "O", "O", "O", "Sc", "O", "Sc", "O", "O", "Sc", "Sc", "O", "O", "Sc", "O", "Sc", "O", "O", "O", "Sc", "Sc", "O", "O", "O", "Sc", "O", "Sc", "O", "O", "Sc", "Sc", "O", "O", "Sc", "O", "Pt", "Pt", "Pt", "Pt", "Pt", "Pt", "Pt", "Pt", "Pt", "Pt", "Pt", "Pt", "Pt", "Pt", "Pt", "Pt", "Pt", "Pt", "Pt", "Pt", "Pt", "Pt", "Pt", "Pt", "Pt", "Pt", "Pt", "Pt", "Pt", "Pt", "Pt", "Pt", "Pt", "Pt", "Pt", "Pt"], "positions_angstrom": [[-7.443, 5.086, 5.617], [-3.142, 1.201, 5.5], [-3.72, 6.732, 5.508], [-8.065, 7.026, 5.58], [-4.467, 2.662, 5.794], [-10.151, 6.725, 5.796], [-7.642, 0.672, 5.874], [-9.337, 4.728, 5.83], [-6.386, 3.327, 5.669], [-1.221, 0.722, 5.96], [-3.653, 3.979, 7.0], [-6.903, 7.855, 7.01], [-6.36, 5.746, 7.156], [-9.188, 2.316, 7.304], [-4.261, 5.977, 7.326], [-7.137, 2.012, 7.245], [-5.024, 1.665, 7.42], [-2.196, 6.198, 7.683], [-1.625, 4.112, 7.621], [-4.843, 7.965, 7.674], [-4.477, 3.147, 8.888], [-7.681, 0.73, 8.933], [-7.677, 7.304, 8.915], [-6.605, 3.238, 8.996], [-6.884, 5.288, 9.134], [-1.202, 1.279, 9.107], [-8.908, 4.862, 9.195], [-4.722, 5.174, 9.267], [-2.437, 3.002, 9.269], [-9.705, 6.878, 9.362], [-2.162, 0.096, 10.507], [-6.889, 1.864, 10.559], [-4.737, 2.042, 10.587], [-2.42, 5.863, 10.77], [-7.082, 8.01, 10.808], [-1.422, 4.009, 10.836], [-8.91, 2.149, 10.91], [-6.601, 5.97, 11.083], [-4.452, 6.153, 11.085], [-9.168, 7.912, 11.157], [-1.624, 1.151, 12.316], [-8.906, 4.995, 12.414], [-6.609, 2.821, 12.406], [-2.425, 3.148, 12.484], [-10.115, 6.723, 12.565], [-4.455, 2.725, 12.566], [-4.736, 4.781, 12.668], [-3.65, 0.723, 12.724], [-3.65, 7.295, 12.735], [-6.879, 4.875, 12.836], [-9.285, 8.01, 13.985], [-9.709, 3.868, 14.06], [-0.68, 1.789, 14.053], [-6.335, 6.346, 14.258], [-7.081, 2.008, 14.276], [-4.253, 6.026, 14.298], [-2.172, 5.675, 14.356], [-4.989, 2.257, 14.539], [-4.446, 0.157, 14.542], [-7.662, 4.023, 14.647], [-10.129, 7.138, 15.784], [-4.846, 4.78, 15.951], [-2.005, 3.284, 15.91], [-3.761, 7.259, 15.908], [-1.226, 1.274, 16.041], [-6.87, 5.299, 16.106], [-3.256, 0.877, 16.153], [-7.609, 1.187, 16.142], [-8.061, 7.022, 16.254], [-4.07, 2.871, 16.313], [-7.79, 4.074, 17.41], [-3.952, 5.859, 17.501], [-10.417, 5.948, 17.365], [-5.325, 1.843, 17.487], [-1.352, 4.057, 17.719], [-7.169, 8.092, 17.717], [-5.855, 6.506, 17.945], [-0.888, 1.958, 18.013], [-7.254, 2.2, 17.847], [-3.505, 3.909, 18.123], [-8.762, 8.339, 20.201], [-9.677, 10.996, 20.379], [-12.215, 10.052, 20.064], [-14.752, 9.219, 20.302], [-10.671, 13.712, 20.27], [-13.144, 12.787, 20.381], [-15.651, 11.839, 20.014], [-11.248, 7.428, 20.237], [-16.646, 14.616, 19.969], [-7.002, 7.434, 22.201], [-7.94, 10.152, 22.203], [-10.507, 9.23, 22.215], [-13.0, 8.312, 22.141], [-8.861, 12.822, 22.148], [-11.414, 11.888, 22.22], [-13.922, 10.995, 22.203], [-12.369, 14.605, 22.229], [-14.93, 13.718, 22.168], [-8.745, 8.356, 24.158], [-9.689, 11.026, 24.158], [-12.207, 10.136, 24.158], [-14.725, 9.246, 24.158], [-10.634, 13.697, 24.158], [-13.152, 12.807, 24.158], [-15.67, 11.917, 24.158], [-11.263, 7.465, 24.158], [-16.614, 14.587, 24.158], [-7.014, 7.465, 26.121], [-7.958, 10.136, 26.121], [-10.476, 9.246, 26.121], [-12.994, 8.356, 26.121], [-8.902, 12.807, 26.121], [-11.42, 11.917, 26.121], [-13.938, 11.026, 26.121], [-12.364, 14.587, 26.121], [-14.883, 13.697, 26.121]]}, "run_times": ["search of a film's placings with PET-MAD (116 atoms): 99 s on 16 vCPUs (Intel Xeon).", "r²SCAN+rVV10 relaxation of a slab, 5 runs (36 to 116 atoms): 72 to 371 s each on 16 vCPUs (AMD EPYC).", "r²SCAN+rVV10 levels of a slab (116 atoms): 90 s on 16 vCPUs (AMD EPYC)."]}